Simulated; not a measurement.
{"formula": "Sc4Ag3Au", "space_group": "P4/mmm", "property": "orbital make-up of the electronic states", "method": {"name": "r²SCAN, with Löwdin's projections of the states", "program": "our DFT code", "known_error": "In our tests on 61 crystals, our DFT code and VASP agreed within 0.05 eV on a centre and 1 point on a share nine times in ten, but another choice of orbitals often changes a share by 10 to 60% of itself, and typically moves a centre by 0.1 eV, or by 0.3 for an early metal's d and 0.7 for a metal's p."}, "notes": ["Our DFT code projects the states on free atoms' orbitals, made orthogonal by Löwdin's method, and our own script averages over energy, so counts and shares are approximate.", "A shell's centre is the mean energy of the middle 80% of its filled states, over all its element's atoms, and its marks are the means around their 10% and 90% points. Its count includes its share of the bonds, so a formally empty shell has one too.", "Energies are from the Fermi level, and states are counted down to −12 eV, or −17 for Sc 3d. A shell may have gaps between its marks, so its centre is a mean and needn't be a level. Weight in a distant band can pull a mark far out, and the centre too.", "Densities of states are of both spins, and are converged to about 5%, except beside narrow peaks and in dips. Those at the Fermi level are averaged over about 0.1 eV, so beside a steep edge they take in its tail.", "The rest of the states lies in shells that aren't named, such as most elements' outer s, or in no orbital, as between the atoms. Most metals' empty p shells aren't projected on, so their neighbours' counts and shares take in part of that weight.", "The d shell of Sc is wide enough to take in part of the neighbours' states, so its weight in the filled states and at the Fermi level can be too high.", "These states are calculated without spin–orbit coupling, which would split Au 5d."], "structure": {"cell": {"a": 3.41, "c": 13.607}, "sites": [["Sc", "2g", 0, 0, 0.1259], ["Sc", "2g", 0, 0, 0.3782], ["Ag", "1c", 0.5, 0.5, 0], ["Ag", "2h", 0.5, 0.5, 0.2507], ["Au", "1d", 0.5, 0.5, 0.5]], "relaxed_in": "r²SCAN", "starting_structure": "a calculated one from the Alexandria database"}, "values": {"filled_shells": {"Sc 3d": {"electrons_per_atom": 1.9, "centre_eV": -1.93, "lower_mark_eV": -5.5, "upper_mark_eV": -0.2}, "Ag 4d": {"electrons_per_atom": 9.7, "centre_eV": -5.34, "lower_mark_eV": -5.8, "upper_mark_eV": -4.7}, "Au 5d": {"electrons_per_atom": 9.6, "centre_eV": -5.26, "lower_mark_eV": -6.0, "upper_mark_eV": -4.2}}, "states_at_the_fermi_level_per_eV_per_atom": 0.66, "mean_states_per_eV_per_atom_in_ranges_from_the_fermi_level": {"−1.5 to 0 eV": 0.58, "−0.3 to 0 eV": 0.66, "0 to 0.3 eV": 0.77, "0 to 1.5 eV": 1.15}, "shares_at_the_fermi_level_percent": {"Sc 3d": 65, "Ag 4d": 4, "Au 5d": 2, "the rest": 30}, "states_at_the_fermi_level_per_eV_per_atom_of_its_element": {"Sc 3d": 0.86, "Ag 4d": 0.066, "Au 5d": 0.08}}, "ground_state": {"method": "r²SCAN", "program": "our DFT code", "energy_above_hull_meV_per_atom": 26, "magnetic_order": "none"}, "notes_on_the_results": {"notes": ["Within 1.5 eV of the Fermi level the density of states, per eV and atom and averaged over about 0.1 eV, is highest (2.06) at +0.55 eV. It stays above half of that from +0.33 to +0.72 eV. Within 1.5 eV of the Fermi level it is lowest (0.27) at the lower end of that range."]}, "run_times": {"this_property": ["Our DFT code, r²SCAN single point with density of states (8 atoms, 300 k-points, 1,805-point k-mesh for the density of states): 14 s on 16 vCPUs (AMD EPYC)."]}}